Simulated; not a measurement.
{"formula": "La2Mg4NiRh", "space_group": "Amm2", "property": "Bader charges", "method": {"name": "r²SCAN, with Bader's analysis of the density", "program": "our DFT code", "known_error": "In our tests on over 100 crystals, our DFT code's and VASP's mean charges of an element differed by 0.01 e in the median, and by about 0.3 e at most, in perchlorates, where our DFT code's match a calculation with all the electrons."}, "notes": ["Sites are numbered by element in the order of the structure's list, and are given only where an element's atoms differ by 0.05 e or more.", "A Bader charge is not an oxidation state: in a salt it's usually smaller, and in an alloy it also counts how the atoms share the space.", "Our own script averages the atoms' charges, and gives any maximum of the density on a bond between two like atoms of a non-metal or metalloid to those atoms.", "Electrons between the atoms, as in an electride, count as an atom's unless the density has a maximum there."], "values": {"mean_charges_e": {"La": 1.08, "Mg": 0.98, "Ni": -2.83, "Rh": -3.25}, "charges_of_unlike_sites_e": {"La1": 1.03, "La2": 1.14}, "mean_basin_volumes_Å3": {"La": 26.6, "Mg": 12.3, "Ni": 36.9, "Rh": 41.9}}, "structure": {"cell": {"a": 8.246, "b": 4.32, "c": 10.179}, "sites": [["La", "2a", 0, 0, 0], ["La", "2b", 0.5, 0, 0.1113], ["Mg", "4c", 0.1933, 0, 0.7138], ["Mg", "4c", 0.3023, 0, 0.3975], ["Ni", "2a", 0, 0, 0.2736], ["Rh", "2b", 0.5, 0, 0.846]], "relaxed_in": "r²SCAN", "starting_structure": "a calculated one from the Open Quantum Materials Database"}, "ground_state": {"method": "r²SCAN", "program": "our DFT code", "energy_above_hull_meV_per_atom": 0, "magnetic_order": "none"}, "run_times": {"this_property": ["Our DFT code, r²SCAN single point with Bader charges (8 atoms, 480 k-points): 37 s on 4 vCPUs (AMD EPYC)."]}}